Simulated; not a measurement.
{"material": "amorphous Hf₆₁Ta₁₇Zr₁₇Pb₅ oxide", "nominal_atomic_percent": {"Hf": 20.1, "O": 67.05, "Pb": 1.65, "Ta": 5.6, "Zr": 5.6}, "how_its_cells_were_made": "The learned potential PET-MAD-S 1.6 cooled 6 melts of about 100 atoms (starting temperature 4300 to 4500 K) at 95 to 98 K/ps, with its pressure corrected to DFT's, to 45% of their starting temperature, and then to 300 K in a few ps. VASP, in r²SCAN+rVV10 without spin, then relaxed each glass's atoms and volume at 0 K. Springs kept the hot anions from pairing. So fast a quench leaves more disorder than a real glass has, and the composition may really crystallise or unmix.", "cell": "Number 1 of 6. One cell's values scatter about the glass's.", "atoms_in_the_cell": {"Hf": 20, "O": 67, "Pb": 2, "Ta": 6, "Zr": 5}, "structure": {"method": "A learned potential's quench, last relaxed in r²SCAN+rVV10 by our DFT code.", "cubic_cell_side_angstrom": 10.957, "positions_angstrom": {"Hf": [[10.85, 10.53, 9.55], [9.0, 8.42, 7.15], [4.13, 1.79, 6.29], [3.32, 8.78, 6.57], [6.79, 4.26, 10.6], [7.3, 2.55, 6.4], [2.28, 7.6, 9.58], [3.48, 0.21, 8.93], [3.32, 3.88, 0.47], [8.63, 10.95, 1.32], [6.12, 9.94, 6.81], [5.22, 3.38, 3.4], [0.25, 2.07, 1.23], [8.28, 2.86, 3.47], [5.77, 10.94, 3.83], [1.35, 2.67, 9.08], [8.66, 8.6, 3.76], [4.17, 4.52, 8.3], [3.14, 7.21, 1.84], [0.06, 8.05, 1.2]], "O": [[6.12, 5.06, 8.83], [9.15, 1.87, 1.93], [1.99, 7.31, 7.44], [8.73, 1.9, 5.06], [0.86, 6.19, 5.31], [4.86, 3.48, 10.33], [8.08, 1.48, 7.97], [3.52, 3.07, 2.34], [3.95, 6.45, 9.24], [2.23, 4.66, 7.0], [8.76, 4.62, 10.0], [9.51, 4.46, 3.67], [3.25, 2.27, 8.22], [10.63, 7.03, 3.15], [8.44, 3.9, 7.35], [5.61, 0.25, 8.62], [0.51, 6.52, 9.2], [10.58, 3.02, 10.42], [10.55, 1.67, 8.32], [1.6, 6.7, 0.54], [1.96, 2.33, 0.17], [6.64, 6.23, 0.13], [7.7, 2.32, 10.12], [1.36, 3.94, 4.31], [10.3, 8.71, 5.0], [4.51, 5.66, 6.59], [6.57, 4.16, 1.83], [4.22, 1.3, 4.23], [6.84, 3.78, 4.77], [6.09, 8.83, 10.33], [4.7, 10.47, 2.3], [2.07, 1.57, 5.81], [10.7, 0.32, 0.57], [2.11, 6.09, 3.21], [4.09, 5.59, 1.21], [1.61, 8.61, 2.63], [5.15, 8.34, 7.53], [5.06, 7.96, 1.99], [5.14, 9.47, 5.07], [0.42, 4.33, 1.59], [7.59, 7.04, 3.29], [5.43, 3.09, 7.17], [1.56, 0.61, 9.27], [4.05, 0.1, 10.77], [6.53, 1.84, 3.1], [1.69, 9.52, 5.49], [9.57, 9.25, 1.98], [9.95, 6.65, 6.93], [10.91, 4.22, 8.31], [6.15, 0.87, 5.87], [9.82, 6.63, 0.59], [3.92, 10.78, 6.89], [3.06, 7.53, 4.97], [0.82, 1.38, 3.0], [8.88, 10.48, 10.22], [5.03, 5.5, 3.75], [7.63, 10.27, 3.11], [2.32, 4.41, 9.71], [3.86, 3.51, 5.0], [10.46, 9.66, 7.8], [6.78, 0.11, 0.43], [7.67, 7.34, 8.14], [0.63, 8.91, 10.41], [7.75, 8.95, 5.64], [2.84, 9.3, 8.61], [3.36, 8.53, 0.22], [7.73, 9.96, 8.05]], "Pb": [[6.56, 6.0, 5.71], [0.05, 0.3, 5.95]], "Ta": [[0.63, 5.87, 7.36], [7.3, 0.36, 9.45], [9.17, 3.0, 8.81], [0.25, 5.14, 3.33], [1.15, 8.0, 4.41], [4.93, 9.65, 0.64]], "Zr": [[10.71, 5.21, 10.58], [3.01, 5.39, 5.18], [6.03, 7.15, 9.19], [2.33, 2.17, 3.93], [6.16, 6.27, 2.12]]}}, "density": {"method": "The volume that VASP's r²SCAN+rVV10 gave after the learned potential's quench.", "known_error": "It was 4% from the measured density (root mean square) in 45 oxide glasses and dense films.", "g_per_cm3": 8.33}, "thermal_conductivity": {"method": "Calculated by the harmonic theory of Allen and Feldman, in r²SCAN+rVV10 without spin, by our plane-wave PAW DFT code. That relaxed the cell's atoms again at its volume, to 0.003 eV/Å, and found its force constants by perturbation theory, at 500 eV and Γ. They were interpolated to 4×4×4 wavevectors, with the long-ranged forces of the Born charges. A mode's diffusivity sums its couplings to the others by the heat flux, and we gave that sum's delta function a Gaussian's standard deviation of 1.1 meV, which is four spacings of the lower half of the modes. The modes have Bose–Einstein statistics, and the structure is frozen at every temperature. Anharmonicity, the long free paths of sound waves, any electrons' heat and a film's interfaces are left out.", "known_error": "It usually reads low, and it failed its check on films. For about 55 bulk oxide glasses at room temperature, it gave a median 0.8 of the measured value, and 0.65 to 1.1 for eight in ten. About a quarter of those were measured as diffusivities, which we multiplied by our own heat capacities. For 19 oxide and nitride films the median was 0.8 too, but that range was 0.5 to 1.6, and it predicted the changes between one laboratory's films no better than assuming none. In–Zn and In–Ga–Zn oxides read 0.45 to 0.75, and no oxide of Hf or Zr could be checked. Other temperatures are nearly unchecked, and the cold values can be much lower still, as Si₃N₄'s was at 100 K.", "at_300_k_w_per_m_k": 0.719, "along_x_y_and_z_at_300_k_w_per_m_k": [0.732, 0.673, 0.754], "by_temperature_w_per_m_k": {"100 K": 0.353, "150 K": 0.485, "200 K": 0.588, "250 K": 0.664, "300 K": 0.719, "400 K": 0.79, "500 K": 0.83, "600 K": 0.853}}, "dielectric_response": {"method": "Perturbation theory in r²SCAN+rVV10 by our DFT code, on a shifted 2×2×2 mesh, with the ions' part from the harmonic modes at Γ. One soft mode can dominate that part in a cell.", "known_error": "These weren't themselves checked against measurements. In 356 oxide cells both constants were a median 2% above those of a method in VASP, whose static constant erred by about 25% against measured oxides. That one was 1.6 to 1.8 times too high for five of nine films with much La or Zr, and only 0.4 to 0.6 of the four highest measured constants, those of Nb₂O₅, SrTa₂O₆, LaLuO₃ and a bismuth borate.", "electronic_dielectric_constant": 4.36, "static_dielectric_constant": 20.2, "mean_born_charges_e": {"Hf": 5.05, "O": -2.5, "Pb": 3.28, "Ta": 5.81, "Zr": 5.0}}, "run_times": ["r²SCAN+rVV10 relaxation, perturbation theory with a field and Allen–Feldman sums in our DFT code (100 atoms): 739 s on 16 vCPUs (AMD EPYC)."]}